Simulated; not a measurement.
{"formula": "Ca2SnBiN", "space_group": "P4/mmm", "property": "Mössbauer parameters", "of": {"nucleus": "119Sn"}, "method": {"name": "r²SCAN", "program": "dft", "known_error": "In our tests its isomer shifts missed 27 measured ones by 0.12 mm/s on average, and its splittings were typically a quarter off, and too large for tin(II)."}, "notes": ["The parameters are for atoms at rest. Velocities are for the γ ray of 23.87 keV. The splitting has the sign of eQVzz, for the excited level's tabulated quadrupole moment Q of −132 mb (Stone, IAEA, INDC(NDS)-0833, 2021).", "The isomer shift is against CaSnO₃ or SnO₂, from the density at the nucleus by a straight line that is fitted to the measured shifts of 27 sites. How well it ranks similar crystals hasn't been tested.", "Spin–orbit coupling is left out, which can move the gradients at and beside Sn and Bi. In our tests it moved some heavy elements' by next to nothing, and Bi's in Bi₂Se₃ by over half."], "values": {"sites": {"Sn": {"isomer_shift_mm_per_s": 2.59, "quadrupole_splitting_mm_per_s": 0.23, "Vzz_1e21_V_per_m2": -2.78, "asymmetry": 0, "Vzz_axis": "along c (towards a neighbouring N)"}}}, "structure": {"cell": {"a": 4.953, "c": 4.694}, "sites": [["Ca", "2e", 0, 0.5, 0.5], ["Sn", "1a", 0, 0, 0], ["Bi", "1c", 0.5, 0.5, 0], ["N", "1b", 0, 0, 0.5]], "relaxed_in": "r²SCAN", "starting_structure": "a calculated one from the Alexandria database"}, "ground_state": {"method": "r²SCAN", "program": "dft", "energy_above_hull_meV_per_atom": 118, "magnetic_order": "none"}, "notes_on_the_results": {"notes": ["At Sn, a coarser mesh of k-points changes the quadrupole splitting by 0.02 mm/s.", "By Löwdin's projections, Sn's valence shell holds 1.54 s and 2.24 p electrons, of which the p orbital along the axis of Vzz holds 0.62 electrons, and the two across it 0.81 each on average. These counts move charge from anions to cations, so they compare only between sites with like neighbours, and to about 0.03 electron. In our tests an imbalance of under 0.2 electron followed the gradient poorly. In a few test crystals an s electron was worth about +3.6 mm/s of shift, and a p electron −0.4."]}, "run_times": {"this_property": ["r²SCAN single point with electric field gradients, 2 runs (5 atoms): 19 s (1,600 k-points) and 29 s (3,528 k-points) on 4 vCPUs (Intel Xeon).", "r²SCAN single point (5 atoms, 700 k-points): 13 s on 4 vCPUs (Intel Xeon).", "Together these used 4.1 vCPU-minutes."]}}